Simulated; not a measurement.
{"formula": "NaZnPO4", "space_group": "P2_1/c", "property": "point defect", "of": {"defect": "O vacancy", "site": ["O", "4e", 0.3055, 0.6441, 0.087]}, "method": {"name": "DD-RSH-CAM supercell at one k-point, with the atoms held where r²SCAN left them after a search in PBEsol, and corrected for its size", "program": "VASP 6.6.1, with our DFT code for the band gap and the permittivities, and pydefect 0.10.1 for the correction", "known_error": "Seven anion vacancies' levels were 0.2 eV from measured ones on average."}, "notes": ["Only the nearest neighbours are listed, so longer bonds may be left out.", "In our tests on nine oxides of Zn, Cd or main-group metals, DD-RSH-CAM's gap was always wider than the measured one, by 0.7 eV on average. So this gap may be too wide, and levels may lie nearer one edge or both than is given.", "The remaining notes are on the crystal's structure and ground state.", "The gap in r²SCAN is typically 20 to 30% too narrow, by our tests."], "caution": "Some of these results are doubtful; see the notes after them.", "structure": {"cell": {"a": 5.201, "b": 9.957, "c": 8.991, "beta": 124.95}, "sites": [["Na", "4e", 0.2007, 0.1164, 0.4841], ["Zn", "4e", 0.3019, 0.6699, 0.5068], ["P", "4e", 0.4202, 0.0983, 0.2195], ["O", "4e", 0.1126, 0.1265, 0.202], ["O", "4e", 0.3055, 0.6441, 0.087], ["O", "4e", 0.4164, 0.1745, 0.0701], ["O", "4e", 0.4724, 0.553, 0.714]], "relaxed_in": "r²SCAN", "starting_structure": "a calculated one from the Materials Project"}, "values": {"host_band_gap_eV": 9.01, "stable_charges": [2, 0], "further_charges_may_be_stable": true, "transition_levels": [{"charges": "+2/0", "above_valence_band_eV": 4.81, "below_conduction_band_eV": 4.2}]}, "ground_state": {"method": "r²SCAN", "program": "our DFT code", "energy_above_hull_meV_per_atom": 0, "magnetic_order": "none"}, "notes_on_the_results": {"notes": ["Charges from +2 to 0 were calculated, in a supercell of 112 atoms whose images lie 12.4 Å apart. There, at one mean-value k-point, away from Γ, VASP relaxed eight defect structures with PBEsol, and then, with r²SCAN, the best at each charge that the defect held. A relaxation stops, often at its first step in the second functional, once it is predicted to gain under 4 meV more in the first or 8 meV in the second, and that gain is counted. One that runs out of steps may have up to 50 meV left. The size correction (after Kumagai and Oba) uses a static permittivity of 4.7 to 5.8 by axis. Of three sites it is on the one that is lowest at a charge of +2, by 1.32 and 1.44 eV in PBEsol. Its other charges were started only there, and on another site its levels may differ. Of the four sites that O has, only three were calculated.", "VASP then ran DD-RSH-CAM on three of the defect's structures and on the perfect cell, with the atoms held. Those are the states that were stable in r²SCAN or might become so, and the hybrid hasn't tested any other charge. The valence-band top is the perfect cell's highest level, moved by r²SCAN's step from its k-point to the true top, and the gap of 9.0 eV is DD-RSH-CAM's by our DFT code. DD-RSH-CAM's share of exact exchange falls from 100% at short range to 42% at long range, which is the inverse of the crystal's electronic permittivity, and is half way between at 0.4 Å.", "As the Fermi level rises through the gap, the defect's charge goes from +2 to 0. (+2/0) lies 4.81 eV above the valence-band top and 4.20 eV below the conduction-band bottom. It takes more than one electron at once (negative U), and there the charge +1 lies 0.66 eV higher. No negative state was found to be stable in the gap.", "Counting from the valence-band top, the study from r²SCAN's energies, in HSE06's gap of 5.9 eV, has (+2/0) at 2.40 eV. That puts (+2/0) 3.47 eV below HSE06's conduction-band bottom.", "At a charge of +2, one O atom nearby moves 1.2 Å towards the site, and then has 2 P at 1.66 Å, while one other O atom moves 1.0 Å towards the site. At a charge of 0, its nearest P (at first 1.56 Å away) moves about 0.2 Å inwards.", "At a charge of 0, DD-RSH-CAM leaves a force of 1.2 eV/Å, net of any in the perfect cell, on an atom, so that state might gain up to some tenths of an eV by relaxing.", "No run was made at a negative charge, since the search stops where PBEsol shows no level of the defect's own for more electrons, so such a state isn't ruled out.", "Another form of this crystal is 1 meV per atom lower, so this one may be unstable to a distortion that this supercell can't hold."]}, "run_times": {"this_property": ["Our DFT code, r²SCAN DFPT permittivity and Born charges with their ground state (28 atoms, 24 k-points, further k-points of its own for the field's response): 23 s on 16 vCPUs (AMD EPYC).", "Our DFT code, RPA@r²SCAN dielectric matrix at one q-point with its ground state (28 atoms, 2 k-points, 1,592 empty bands, 150 eV screening cutoff): 53 s on 16 vCPUs (Intel Xeon).", "Our DFT code, DD-RSH-CAM single point (28 atoms, 12 k-points): 89 s on 16 vCPUs (Intel Xeon).", "Our DFT code, DD-RSH-CAM's screened stand-in single point with band energies (28 atoms, 12 k-points, bands at 2 k-points): 89 s on 16 vCPUs (AMD EPYC).", "Our DFT code, r²SCAN single point (28 atoms, 24 k-points): 13 s on 4 vCPUs (AMD EPYC).", "Our DFT code, HSE06 single point with band energies (28 atoms, 12 k-points, bands at 2 k-points): 97 s on 16 vCPUs (AMD EPYC).", "Our DFT code, r²SCAN single point with band energies (28 atoms, 72 k-points, bands at 4 k-points): 10 s on 16 vCPUs (AMD EPYC).", "Our DFT code, r²SCAN DFPT Γ-point phonons, permittivity and Born charges with their ground state (28 atoms, 24 k-points, further k-points of its own for the field's response): 45 s on 16 vCPUs (AMD EPYC).", "pydefect, finite-size charge corrections, 10 runs: 2 to 3 s each on 4 vCPUs (AMD EPYC), summing to 22 s.", "Its runs, timed or not, include those on the perfect crystal, and the semilocal search for the defect's structures."]}}